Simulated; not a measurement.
{"material": "amorphous Sc₀.₈Si₀.₂O₁.₆ on monolayer WS₂", "family": "amorphous insulators on monolayer channels", "design": {"channel": "WS2", "host": "Sc", "guest": "Si", "share": 0.2, "nitrogen": 0}, "what": "one periodic stack of amorphous Sc₀.₈Si₀.₂O₁.₆ and monolayer WS₂, with two interfaces", "formula": "Sc36W12H8O76S24Si9", "method": "A stack is periodic, with one perfect trigonal prismatic sheet of 12 formula units between the two faces of a film of the insulator. The film was melted and quenched alone by the learned potential PET-MAD, with every mass set to 25 u, and four hydrogens on each face, which extra anions balance (two H₂O in an oxide). Restraints kept it within 21 Å, the anions apart, and each hydrogen on an anion near its face. That potential, with D3's dispersion, laid the sheet on the film and set the stack's height. Then r²SCAN+rVV10 relaxed its atoms for up to about eight steps at Γ, and r²SCAN at one other k-point lined up the sheet and the film's middle by the potentials at their atoms. The insulator's edges are medians over 6 cells of the glass alone, which PET-MAD quenched and r²SCAN relaxed. They are from PBE0 with 1/ε∞ of exact exchange, in one snapshot of PET-MAD's zero-point and 300 K vibrations. The sheet is cut from the 2H crystal, as r²SCAN+rVV10 relaxes that. Its edges are the free sheet's in HSE06, each moved as spin–orbit coupling moves r²SCAN's. The code is our DFT code, but for the crystal, the spin–orbit shifts and the glass's ε∞, which are VASP's.", "check_against_measurements": {"summary": "This method failed its check, against 20 barriers for holes by photoemission on MoS₂ and WS₂ of one or more layers. A change of insulator was 1.31 eV off (root mean square), where 0.5 was allowed and predicting no change gives 1.28. The values were 1.0 eV off, and the worst, one each of TiO₂ and ZnO, 2.5 eV. Three changes of channel on silica were 0.95 eV off, against 0.57. Six conduction edges by internal photoemission were from 0.4 eV too low to 1.4 eV too high. These figures are from before hydrogen was tethered to the anions in the melt. The channel's gap, which the barrier for electrons subtracts, is unchecked, as are the density, the permittivity and the bonds.", "properties": {}}, "caveats": ["The barriers rest on the dipoles of the film's faces, which the potential and the assumed amount of hydrogen set, and the standard errors leave that out. The potential feels no long-range field, and nothing keeps a film unpolarised. So a stack's barriers are for the film's middle, between faces whose own can differ by 2 eV. An insulator that is grown on a sheet may meet it quite differently, and its screening of the sheet's gap isn't included.", "A stack has a gap if r²SCAN gives it over 0.3 eV at its one k-point. The others are averaged in, and the mean is unsound if they are the majority.", "By our own rule, a cell is partly crystallised if its cations' strongest Bragg peak is over half a perfect crystal's. Glassy ones have 0.15 to 0.4 of it, and some lie between.", "The hybrid's gaps of these glasses can miss those of real films by about 2 eV either way. Silica's is 9.9 eV against a measured 8.9 (Afanas'ev and Stesmans, 2000).", "The quick quench leaves defects in some films, such as molecules of water, or silicon with under four anions."], "this_stack": {"electron_barrier_ev": 2.091, "hole_barrier_ev": 2.301, "r2scan_gap_at_one_k_point_ev": 2.459}, "mean_of_all_stacks": {"electron_barrier_ev": 2.26, "hole_barrier_ev": 2.135, "percent_with_a_gap": 100.0}, "partly_crystallised": false, "strongest_bragg_peak_of_the_cations": 0.26, "closest_pair_across_without_hydrogen": {"atoms": "S–O", "angstrom": 2.91}, "hydrogens_on_no_anion": 0, "oxygens_with_two_or_more_hydrogens": 2, "silicons_with_under_four_anions": 0, "quench_ps": 13.8, "structure_from_learned_potential": {"lattice_angstrom": [[10.97, 0.0, 0.0], [-5.485, 9.5, 0.0], [0.0, 0.0, 24.409]], "sites_fractional": [["W", 0.1816, 0.686, 0.0532], ["S", 0.8484, 0.3524, 0.9897], ["S", 0.8498, 0.3542, 0.1178], ["W", 0.3498, 0.0207, 0.0534], ["S", 0.0149, 0.6863, 0.9899], ["S", 0.0158, 0.6868, 0.1174], ["W", 0.1816, 0.1865, 0.053], ["S", 0.849, 0.8537, 0.9894], ["S", 0.848, 0.8521, 0.1177], ["W", 0.3486, 0.5196, 0.0527], ["S", 0.0148, 0.1858, 0.9893], ["S", 0.0161, 0.1868, 0.1175], ["W", 0.516, 0.8532, 0.0538], ["S", 0.1815, 0.5192, 0.9894], ["S", 0.1831, 0.5205, 0.117], ["W", 0.5157, 0.3524, 0.0529], ["S", 0.1825, 0.0196, 0.9899], ["S", 0.1819, 0.0199, 0.1171], ["W", 0.6819, 0.6864, 0.053], ["S", 0.3491, 0.3526, 0.9887], ["S", 0.3491, 0.3535, 0.1166], ["W", 0.8487, 0.0194, 0.054], ["S", 0.515, 0.6872, 0.989], ["S", 0.5145, 0.6853, 0.117], ["W", 0.6828, 0.1862, 0.0544], ["S", 0.3507, 0.8546, 0.9903], ["S", 0.3472, 0.8532, 0.1166], ["W", 0.8486, 0.5195, 0.0535], ["S", 0.5177, 0.1856, 0.99], ["S", 0.5149, 0.1868, 0.1177], ["W", 0.0144, 0.8526, 0.0536], ["S", 0.6822, 0.5192, 0.989], ["S", 0.6812, 0.5195, 0.117], ["W", 0.0154, 0.3527, 0.0535], ["S", 0.6826, 0.0199, 0.9903], ["S", 0.6814, 0.0188, 0.1184], ["O", 0.8601, 0.6544, 0.6954], ["Sc", 0.1957, 0.6578, 0.5986], ["Si", 0.8813, 0.6152, 0.7581], ["Sc", 0.0909, 0.0603, 0.4698], ["Sc", 0.6233, 0.3783, 0.7487], ["O", 0.2614, 0.9092, 0.591], ["Sc", 0.9369, 0.2807, 0.5475], ["Si", 0.6176, 0.0928, 0.3587], ["O", 0.4293, 0.7782, 0.59], ["O", 0.0354, 0.7085, 0.783], ["Sc", 0.1888, 0.6096, 0.358], ["Sc", 0.844, 0.2779, 0.7851], ["O", 0.6772, 0.3, 0.6772], ["O", 0.309, 0.4534, 0.6454], ["Sc", 0.7722, 0.9627, 0.4559], ["O", 0.828, 0.4824, 0.3954], ["O", 0.1871, 0.7108, 0.5172], ["Si", 0.4749, 0.5016, 0.6361], ["O", 0.463, 0.4224, 0.7899], ["O", 0.5474, 0.0241, 0.6467], ["O", 0.58, 0.8111, 0.8187], ["O", 0.6214, 0.0633, 0.7641], ["O", 0.56, 0.9955, 0.8661], ["O", 0.7632, 0.9586, 0.6572], ["O", 0.745, 0.4861, 0.5825], ["Sc", 0.8922, 0.7183, 0.5567], ["O", 0.0797, 0.7173, 0.3987], ["O", 0.5682, 0.344, 0.448], ["Sc", 0.2612, 0.3609, 0.5584], ["O", 0.5776, 0.6633, 0.6183], ["Sc", 0.7569, 0.1563, 0.6587], ["O", 0.7349, 0.0993, 0.4033], ["Sc", 0.4288, 0.0198, 0.7116], ["Sc", 0.5259, 0.0054, 0.5637], ["O", 0.1863, 0.1371, 0.8], ["O", 0.1287, 0.1433, 0.6917], ["O", 0.4376, 0.8303, 0.2255], ["Sc", 0.3733, 0.7923, 0.8452], ["O", 0.1369, 0.4643, 0.5549], ["O", 0.2017, 0.9048, 0.7097], ["Si", 0.1841, 0.4505, 0.8082], ["O", 0.7826, 0.8546, 0.3178], ["O", 0.0878, 0.8731, 0.8734], ["O", 0.9394, 0.9899, 0.4081], ["O", 0.4489, 0.1885, 0.7599], ["O", 0.27, 0.6197, 0.7929], ["O", 0.0602, 0.922, 0.329], ["O", 0.3943, 0.2318, 0.3393], ["Sc", 0.8904, 0.335, 0.398], ["Sc", 0.0091, 0.1206, 0.7612], ["Sc", 0.8243, 0.8233, 0.6899], ["O", 0.2447, 0.0756, 0.4191], ["O", 0.3677, 0.1537, 0.6579], ["Si", 0.2173, 0.8689, 0.5269], ["Sc", 0.5481, 0.2941, 0.6165], ["Sc", 0.5461, 0.7203, 0.5386], ["Si", 0.9109, 0.8809, 0.3562], ["O", 0.6906, 0.2527, 0.338], ["O", 0.8473, 0.7303, 0.391], ["O", 0.8524, 0.4556, 0.7473], ["Sc", 0.1314, 0.9265, 0.7877], ["Sc", 0.4808, 0.1163, 0.8352], ["O", 0.4693, 0.0391, 0.3924], ["O", 0.2046, 0.7192, 0.8905], ["O", 0.7428, 0.5913, 0.7919], ["Sc", 0.4072, 0.1728, 0.477], ["Sc", 0.5425, 0.8204, 0.6632], ["O", 0.3925, 0.8142, 0.7096], ["O", 0.5861, 0.9148, 0.5053], ["O", 0.6063, 0.8019, 0.4181], ["O", 0.26, 0.4304, 0.8615], ["O", 0.0843, 0.8913, 0.5121], ["O", 0.771, 0.8234, 0.5307], ["O", 0.9445, 0.1074, 0.5038], ["O", 0.5701, 0.9671, 0.3131], ["O", 0.7544, 0.1073, 0.5766], ["O", 0.1875, 0.3608, 0.7537], ["O", 0.0984, 0.4437, 0.417], ["Sc", 0.4737, 0.8823, 0.4375], ["Si", 0.6565, 0.9846, 0.8156], ["Sc", 0.8773, 0.0041, 0.5819], ["O", 0.0087, 0.4437, 0.3234], ["O", 0.4021, 0.1915, 0.8848], ["O", 0.3808, 0.5466, 0.5095], ["O", 0.1201, 0.5621, 0.6756], ["Sc", 0.1991, 0.7065, 0.734], ["Sc", 0.7258, 0.4036, 0.504], ["O", 0.3142, 0.7059, 0.4212], ["Sc", 0.3274, 0.295, 0.8487], ["Sc", 0.3195, 0.2665, 0.7237], ["O", 0.8525, 0.3329, 0.484], ["O", 0.9152, 0.3429, 0.6255], ["Sc", 0.213, 0.9179, 0.3659], ["Sc", 0.599, 0.7047, 0.3472], ["O", 0.4087, 0.6821, 0.3169], ["Sc", 0.5834, 0.6382, 0.7878], ["O", 0.0201, 0.3939, 0.8211], ["O", 0.2794, 0.8162, 0.3139], ["O", 0.8271, 0.0805, 0.8172], ["O", 0.3231, 0.9183, 0.8046], ["Sc", 0.1679, 0.9962, 0.6454], ["Si", 0.4252, 0.8271, 0.2918], ["Sc", 0.8801, 0.4993, 0.6474], ["O", 0.4591, 0.4031, 0.5833], ["O", 0.5769, 0.5202, 0.3404], ["O", 0.2594, 0.2091, 0.5112], ["Sc", 0.2151, 0.5606, 0.4793], ["O", 0.5544, 0.207, 0.5442], ["O", 0.0601, 0.2161, 0.5977], ["O", 0.9547, 0.8859, 0.6189], ["O", 0.8722, 0.6192, 0.4835], ["O", 0.0124, 0.66, 0.5992], ["O", 0.918, 0.223, 0.7185], ["O", 0.6819, 0.3024, 0.8261], ["O", 0.6222, 0.727, 0.7189], ["Sc", 0.6153, 0.3834, 0.3679], ["Si", 0.9147, 0.6434, 0.4182], ["Sc", 0.0915, 0.348, 0.667], ["O", 0.9466, 0.9147, 0.7549], ["O", 0.5235, 0.4335, 0.6851], ["O", 0.3663, 0.9666, 0.4943], ["H", 0.37, 0.2971, 0.323], ["H", 0.3259, 0.182, 0.3701], ["H", 0.9543, 0.4433, 0.2925], ["H", 0.5218, 0.9063, 0.2098], ["H", 0.1246, 0.9422, 0.9026], ["H", 0.7134, 0.3744, 0.8539], ["H", 0.1207, 0.8039, 0.8822], ["H", 0.1508, 0.6261, 0.9058]]}, "structure_after_r2scan": {"lattice_angstrom": [[10.97, 0.0, 0.0], [-5.485, 9.5, 0.0], [0.0, 0.0, 24.409]], "sites_fractional": [["W", 0.2039, 0.7166, 0.0543], ["S", 0.871, 0.3834, 0.9906], ["S", 0.8712, 0.3835, 0.1193], ["W", 0.3716, 0.0515, 0.0539], ["S", 0.0361, 0.716, 0.991], ["S", 0.0377, 0.7165, 0.1192], ["W", 0.2039, 0.2171, 0.0545], ["S", 0.8714, 0.8839, 0.9901], ["S", 0.8699, 0.8825, 0.119], ["W", 0.3707, 0.5499, 0.0542], ["S", 0.037, 0.2167, 0.9903], ["S", 0.0377, 0.2166, 0.1191], ["W", 0.5375, 0.8838, 0.054], ["S", 0.2034, 0.549, 0.9906], ["S", 0.2051, 0.5507, 0.119], ["W", 0.5378, 0.3832, 0.0543], ["S", 0.2029, 0.0499, 0.9908], ["S", 0.2048, 0.0506, 0.1187], ["W", 0.7041, 0.7169, 0.0541], ["S", 0.371, 0.3829, 0.9898], ["S", 0.3711, 0.3836, 0.1185], ["W", 0.871, 0.0498, 0.0548], ["S", 0.537, 0.7168, 0.9895], ["S", 0.5375, 0.7168, 0.1182], ["W", 0.7045, 0.2167, 0.055], ["S", 0.3708, 0.884, 0.9899], ["S", 0.3703, 0.885, 0.1174], ["W", 0.8705, 0.5498, 0.055], ["S", 0.5401, 0.2175, 0.9902], ["S", 0.5373, 0.2168, 0.1189], ["W", 0.0368, 0.883, 0.055], ["S", 0.7046, 0.5499, 0.99], ["S", 0.7035, 0.5503, 0.1187], ["W", 0.0378, 0.3833, 0.0549], ["S", 0.7053, 0.0509, 0.9904], ["S", 0.7034, 0.049, 0.1191], ["O", 0.8575, 0.647, 0.6959], ["Sc", 0.1929, 0.6501, 0.5994], ["Si", 0.875, 0.6068, 0.7589], ["Sc", 0.0834, 0.0502, 0.4705], ["Sc", 0.6172, 0.3691, 0.748], ["O", 0.2581, 0.9031, 0.5912], ["Sc", 0.929, 0.2703, 0.5469], ["Si", 0.6078, 0.0819, 0.3585], ["O", 0.4247, 0.77, 0.5892], ["O", 0.0283, 0.7013, 0.7847], ["Sc", 0.1793, 0.5999, 0.3588], ["Sc", 0.8412, 0.2726, 0.7868], ["O", 0.6716, 0.2925, 0.6773], ["O", 0.3049, 0.4482, 0.6444], ["Sc", 0.7648, 0.9528, 0.4566], ["O", 0.8196, 0.4735, 0.3952], ["O", 0.1801, 0.702, 0.5184], ["Si", 0.4706, 0.4948, 0.6352], ["O", 0.457, 0.4106, 0.7882], ["O", 0.5413, 0.0153, 0.6468], ["O", 0.5756, 0.8025, 0.8174], ["O", 0.6152, 0.0525, 0.763], ["O", 0.5555, 0.9863, 0.865], ["O", 0.758, 0.9508, 0.6585], ["O", 0.7407, 0.4787, 0.5827], ["Sc", 0.8852, 0.7074, 0.5577], ["O", 0.0712, 0.7084, 0.3993], ["O", 0.5601, 0.3341, 0.4471], ["Sc", 0.2556, 0.3534, 0.558], ["O", 0.5746, 0.6561, 0.617], ["Sc", 0.7505, 0.1474, 0.6596], ["O", 0.7221, 0.0855, 0.4036], ["Sc", 0.4201, 0.0091, 0.7109], ["Sc", 0.5189, 0.9965, 0.5637], ["O", 0.182, 0.1311, 0.7976], ["O", 0.1224, 0.1362, 0.6909], ["O", 0.4249, 0.8145, 0.2264], ["Sc", 0.3708, 0.7855, 0.8447], ["O", 0.1294, 0.4552, 0.5554], ["O", 0.1935, 0.8965, 0.7093], ["Si", 0.1814, 0.4442, 0.8074], ["O", 0.7748, 0.8474, 0.3187], ["O", 0.1066, 0.8872, 0.8747], ["O", 0.9324, 0.981, 0.4085], ["O", 0.4439, 0.1786, 0.7589], ["O", 0.2661, 0.6137, 0.7925], ["O", 0.0528, 0.9125, 0.3294], ["O", 0.3861, 0.2219, 0.3389], ["Sc", 0.8808, 0.3249, 0.3977], ["Sc", 0.0024, 0.1122, 0.7605], ["Sc", 0.8168, 0.8123, 0.6899], ["O", 0.2364, 0.0662, 0.4195], ["O", 0.3609, 0.1455, 0.6574], ["Si", 0.2111, 0.8605, 0.5274], ["Sc", 0.5429, 0.2871, 0.6165], ["Sc", 0.5409, 0.7125, 0.5368], ["Si", 0.9038, 0.8724, 0.3565], ["O", 0.683, 0.2417, 0.3378], ["O", 0.8389, 0.7215, 0.3912], ["O", 0.848, 0.448, 0.7477], ["Sc", 0.1255, 0.9191, 0.7872], ["Sc", 0.4763, 0.1058, 0.8336], ["O", 0.4591, 0.0296, 0.3917], ["O", 0.2038, 0.7145, 0.8914], ["O", 0.7351, 0.5827, 0.7914], ["Sc", 0.3994, 0.163, 0.4768], ["Sc", 0.5361, 0.8108, 0.6627], ["O", 0.3803, 0.8013, 0.706], ["O", 0.5798, 0.9078, 0.5051], ["O", 0.5976, 0.7883, 0.42], ["O", 0.2604, 0.4247, 0.8597], ["O", 0.0778, 0.8823, 0.5129], ["O", 0.7654, 0.8177, 0.5303], ["O", 0.9371, 0.0997, 0.5038], ["O", 0.5598, 0.954, 0.3137], ["O", 0.7475, 0.097, 0.5772], ["O", 0.1825, 0.3552, 0.7526], ["O", 0.0881, 0.4364, 0.4179], ["Sc", 0.4678, 0.8739, 0.437], ["Si", 0.6524, 0.9759, 0.8147], ["Sc", 0.8713, 0.9963, 0.5827], ["O", 0.0008, 0.4315, 0.3241], ["O", 0.3864, 0.1707, 0.8831], ["O", 0.373, 0.5387, 0.5093], ["O", 0.11, 0.552, 0.6756], ["Sc", 0.1905, 0.6981, 0.7343], ["Sc", 0.7169, 0.3942, 0.5037], ["O", 0.3055, 0.6977, 0.4219], ["Sc", 0.3226, 0.2854, 0.8473], ["Sc", 0.3139, 0.2581, 0.7224], ["O", 0.8427, 0.3224, 0.4837], ["O", 0.908, 0.3326, 0.6253], ["Sc", 0.2057, 0.9089, 0.3665], ["Sc", 0.5921, 0.6951, 0.3481], ["O", 0.3995, 0.6708, 0.3189], ["Sc", 0.574, 0.627, 0.7875], ["O", 0.0182, 0.3898, 0.8218], ["O", 0.2695, 0.8043, 0.3145], ["O", 0.8228, 0.0735, 0.8168], ["O", 0.3201, 0.9083, 0.801], ["Sc", 0.1608, 0.988, 0.6448], ["Si", 0.4146, 0.8139, 0.2926], ["Sc", 0.8772, 0.4914, 0.648], ["O", 0.4536, 0.3953, 0.5824], ["O", 0.5695, 0.5112, 0.3399], ["O", 0.2518, 0.1992, 0.5117], ["Sc", 0.2064, 0.5523, 0.4798], ["O", 0.5471, 0.1985, 0.544], ["O", 0.0532, 0.2066, 0.5974], ["O", 0.9471, 0.8759, 0.6191], ["O", 0.8643, 0.6101, 0.4836], ["O", 0.0088, 0.654, 0.6], ["O", 0.9127, 0.2174, 0.7191], ["O", 0.6751, 0.2933, 0.8263], ["O", 0.6132, 0.714, 0.7182], ["Sc", 0.6079, 0.3742, 0.3671], ["Si", 0.9062, 0.6343, 0.4183], ["Sc", 0.0848, 0.3402, 0.6666], ["O", 0.9406, 0.9066, 0.7545], ["O", 0.5188, 0.425, 0.6837], ["O", 0.3586, 0.9567, 0.4938], ["H", 0.3593, 0.2835, 0.321], ["H", 0.3185, 0.1743, 0.37], ["H", 0.9484, 0.4281, 0.292], ["H", 0.5105, 0.8889, 0.211], ["H", 0.1713, 0.9708, 0.8953], ["H", 0.7046, 0.3648, 0.8542], ["H", 0.1345, 0.8144, 0.8838], ["H", 0.1291, 0.6177, 0.8898]]}, "definitions": "The barrier for holes is the channel's valence edge less the insulator's, and that for electrons is the insulator's conduction edge less the channel's. By our own rule, the glass's valence edge passes over one filled level for every 20 anions, which in oxides usually puts it 0.2 to 0.7 eV under the highest, and with nitrogen can put it further. Its conduction edge passes over up to as many empty levels that are spread over fewer than ten atoms.", "run_times": ["r²SCAN and HSE06 on the channel in our DFT code, 2 runs (3 to 12 atoms): 22 to 28 s each on 16 vCPUs (AMD EPYC, Intel Xeon).", "melt, quench and vibrations of the glass with PET-MAD, 6 runs (104 atoms): 2,207 to 3,698 s each on 4 vCPUs (AMD EPYC).", "r²SCAN relaxation of the glass in our DFT code, 6 runs (104 atoms): 106 to 353 s each on 16 vCPUs (AMD EPYC, Intel Xeon).", "levels of the glass in our DFT code, once with HSE06 and twice with dielectric-dependent PBE0, 6 runs (104 atoms): 241 to 476 s each on 16 vCPUs (AMD EPYC, Intel Xeon).", "melt and quench of the film with PET-MAD, 16 runs (129 atoms): 1,829 to 2,538 s each on 4 vCPUs (AMD EPYC).", "relaxation of the sheet on the film with PET-MAD and D3, 16 runs (165 atoms): 393 to 1,036 s each on 4 vCPUs (AMD EPYC).", "r²SCAN+rVV10 relaxation of the stack in our DFT code, 16 runs (165 atoms): 64 to 180 s each on 16 vCPUs (AMD EPYC, Intel Xeon)."]}